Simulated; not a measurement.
{"formula": "Ba2CeZnSe5", "space_group": "Cmc2_1", "property": "orbital make-up of the electronic states", "method": {"name": "r²SCAN+rVV10, with Löwdin's projections of the states", "program": "our DFT code", "known_error": "In our tests on 61 crystals, our DFT code and VASP agreed within 0.05 eV on a centre and 1 point on a share nine times in ten, but another choice of orbitals often changes a share by 10 to 60% of itself, and typically moves a centre by 0.1 eV, or by 0.3 for an early metal's d and 0.7 for a metal's p."}, "notes": ["Our DFT code projects the states on free atoms' orbitals, made orthogonal by Löwdin's method, and our own script averages over energy, so counts and shares are approximate.", "A shell's centre is the mean energy of the middle 80% of its filled states, over all its element's atoms, and its marks are the means around their 10% and 90% points. Its count includes its share of the bonds, so a formally empty shell has one too.", "In our tests against measurement (in arXiv:1505.05245 and arXiv:2007.11150), r²SCAN put the d states of Zn and Cd 1.6 to 3.2 eV too high.", "Energies are from the valence-band top, and states are counted down to −12 eV, or −17 for Ba 5p, Ce 5d, Zn 3d and Se 4p. A shell may have gaps between its marks, so its centre is a mean and needn't be a level. Weight in a distant band can pull a mark far out, and the centre too.", "The shares of the highest filled and the lowest empty state are means over any states that are degenerate with them. Those within 0.3 eV can differ, since a flatter band nearby can outweigh that state.", "The rest of the states lies in shells that aren't named, such as most elements' outer s, or in no orbital, as between the atoms. Most metals' empty p shells aren't projected on, so their neighbours' counts and shares take in part of that weight.", "The empty d shell of Ba is projected on for the shares, and not for the counts.", "The d shells of Ba and Ce are wide enough to take in part of the neighbours' states, so their weight in the filled states can be too high.", "These states are calculated without spin–orbit coupling, which would split Ba 5p, Ce 4f and Se 4p.", "The remaining notes are on the crystal's structure and ground state.", "r²SCAN leaves the 4f electron of trivalent Ce at the Fermi level, which can make an insulator a metal. A partly filled 4f shell has several states in r²SCAN, and a calculation can end in one that is up to 0.1 eV per atom above the lowest."], "caution": "The crystal's structure or ground state is in some doubt; see the notes after the results.", "structure": {"cell": {"a": 4.299, "b": 18.479, "c": 13.192}, "sites": [["Ba", "4a", 0, 0.1141, 0], ["Ba", "4a", 0, 0.1221, 0.363], ["Ce", "4a", 0, 0.1999, 0.6697], ["Zn", "4a", 0, 0.4441, 0.2577], ["Se", "4a", 0, 0.0452, 0.6594], ["Se", "4a", 0, 0.2964, 0.0267], ["Se", "4a", 0, 0.3093, 0.3173], ["Se", "4a", 0, 0.3498, 0.6798], ["Se", "4a", 0, 0.5016, 0.4191]], "relaxed_in": "r²SCAN+rVV10", "starting_structure": "a calculated one from the Alexandria database"}, "values": {"filled_shells": {"Ba 5p": {"electrons_per_atom": 6.0, "centre_eV": -12.19, "lower_mark_eV": -12.9, "upper_mark_eV": -11.1}, "Ce 5d": {"electrons_per_atom": 2.2, "centre_eV": null, "lower_mark_eV": null, "upper_mark_eV": -1.3}, "Ce 4f": {"electrons_per_atom": 1.0, "centre_eV": -0.91, "lower_mark_eV": -1.8, "upper_mark_eV": -0.4}, "Zn 3d": {"electrons_per_atom": 10.0, "centre_eV": -6.24, "lower_mark_eV": -6.4, "upper_mark_eV": -6.1}, "Se 4p": {"electrons_per_atom": 5.0, "centre_eV": -1.61, "lower_mark_eV": -3.2, "upper_mark_eV": -0.6}}, "shares_within_0.3_eV_of_the_valence_band_top_percent": {"Se 4p": 83, "Ce 4f": 8, "Ba 5d": 4, "Zn 3d": 2, "Ce 5d": 1, "the rest": 3}, "shares_within_0.3_eV_of_the_conduction_band_bottom_percent": {"Ce 4f": 97, "Se 4p": 2, "Ce 5d": 1, "Ba 5d": 1}, "shares_of_the_highest_filled_state_percent": {"Se 4p": 82, "Ce 4f": 12, "Zn 3d": 2, "Ba 5d": 1, "the rest": 2}, "shares_of_the_lowest_empty_state_percent": {"Ce 4f": 99}}, "ground_state": {"method": "r²SCAN+rVV10", "program": "our DFT code", "energy_above_hull_meV_per_atom": 8, "magnetic_order": "none"}, "notes_on_the_results": {"notes": ["Part of Ce 5d lies far down, among the s bands, which pull its lower mark down to −11.7 eV, and can pull its centre too, which comes out at −3.21 eV, so neither is given as a value.", "The highest energy at which Ba 5p holds most of the states is −11.99 eV, with no empty range between that and the next filled states.", "The remaining notes are on the crystal's structure and ground state.", "At its size, the gap in r²SCAN+rVV10 is typically 20 to 40% too narrow, by our tests, and can be under half the real one.", "Its Ce comes out tetravalent, with no moment, which is doubtful in a compound without N, O, F or Cl: in our tests Ce was trivalent in all 30 such compounds that had a gap and a measured structure, though most of their formulas ask for that. So the real crystal, if it exists, may have moments on Ce, and then a narrower gap or none, whatever the method's usual error."]}, "run_times": {"this_property": ["Our DFT code, r²SCAN+rVV10 single point with density of states, 2 runs (18 atoms, 147 k-points, 845-point k-mesh for the density of states): 8.5 to 9.3 min each on 16 vCPUs (Intel Xeon).", "Of these, the runs added for the analysis of the shells (methods run: r²SCAN+rVV10) used 2.5 vCPU-hours.", "Of these, the runs added for the analysis of the band edges (methods run: r²SCAN+rVV10) used 2.3 vCPU-hours.", "A calculation may also rest on runs that weren't added for it."]}}